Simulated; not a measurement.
{"formula": "Sr2Ir4Ge3Sb", "space_group": "P-4m2", "property": "Mössbauer parameters", "of": {"nucleus": "193Ir"}, "method": {"name": "r²SCAN", "program": "dft", "known_error": "These runs use's own PAW data, which differ from the ground state's."}, "notes": ["Spin–orbit coupling is left out, which can move the gradients at and beside Ir and Sb. In our tests it moved some heavy elements' by next to nothing, and Bi's in Bi₂Se₃ by over half.", "Where the asymmetry is near 1, the signs and Vzz's axis say little."], "values": {"sites": {"Ir1": {"isomer_shift_mm_per_s": -0.52, "quadrupole_splitting_mm_per_s": 1.47, "Vzz_1e21_V_per_m2": 9.5, "asymmetry": 0, "Vzz_axis": "along c"}, "Ir2": {"isomer_shift_mm_per_s": -0.52, "quadrupole_splitting_mm_per_s": 1.58, "Vzz_1e21_V_per_m2": 10.2, "asymmetry": 0, "Vzz_axis": "along c"}, "Ir3": {"isomer_shift_mm_per_s": 0.48, "quadrupole_splitting_mm_per_s": -2.37, "Vzz_1e21_V_per_m2": -13.5, "asymmetry": 0.94, "Vzz_axis": "along c (towards a neighbouring Ge)"}}, "mean_isomer_shift_mm_per_s": -0.02}, "structure": {"cell": {"a": 4.358, "c": 10.303}, "sites": [["Sr", "2g", 0, 0.5, 0.2445], ["Ir", "1a", 0, 0, 0], ["Ir", "1b", 0.5, 0.5, 0], ["Ir", "2g", 0, 0.5, 0.6331], ["Ge", "1c", 0.5, 0.5, 0.5], ["Ge", "2g", 0, 0.5, 0.8765], ["Sb", "1d", 0, 0, 0.5]], "relaxed_in": "r²SCAN", "starting_structure": "a calculated one from the Alexandria database"}, "ground_state": {"method": "r²SCAN", "program": "dft", "energy_above_hull_meV_per_atom": 72, "magnetic_order": "none"}, "notes_on_the_results": {"notes": ["The parameters are for atoms at rest. Velocities are for the γ ray of 73 keV. The splitting has the sign of eQVzz, for the ground level's tabulated quadrupole moment Q of +751 mb (Stone, IAEA, INDC(NDS)-0833, 2021). A site's number counts its element's sites in the structure's order.", "By Löwdin's projections in the DFT code, Ir1's d orbitals hold 8.11 electrons, and dxy + dx²−y² − (dxz + dyz)/2 − dz² is −0.30, with z along the axis of Vzz; Ir2's d orbitals hold 8.11 electrons, and dxy + dx²−y² − (dxz + dyz)/2 − dz² is −0.30, with z along the axis of Vzz; Ir3's d orbitals hold 8.20 electrons, and dxy + dx²−y² − (dxz + dyz)/2 − dz² is −0.03, with z along the axis of Vzz. These counts move charge from anions to cations, so they compare only between sites with like neighbours, and to about 0.03 electron. A positive imbalance makes Vzz more positive, but uneven p orbitals, which aren't counted, often outweigh it.", "The isomer shift is against Ir metal, from the density at the nucleus by a straight line that is fitted to the measured shifts of 7 sites. So few sites make the known error itself unsure, and five of them are complex ions, which we calculated in salts of our own choice."]}, "run_times": {"this_property": ["r²SCAN single point with electric field gradients (10 atoms, 2,028 k-points): 2.3 min on 4 vCPUs (Intel Xeon).", "r²SCAN single point with electric field gradients on a coarser k-mesh as a check (10 atoms, 968 k-points): 1.9 min on 4 vCPUs (Intel Xeon).", "r²SCAN single point (10 atoms, 432 k-points): 28 s on 4 vCPUs (AMD EPYC).", "Together these used 19 vCPU-minutes."]}}